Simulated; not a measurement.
{"formula": "AgAl3As2Te2", "space_group": "P-4m2", "property": "barrier to an ion's migration", "of": {"ion": "Ag", "charge": 1, "mechanism": "interstitial", "path": "the easiest"}, "method": {"name": "r²SCAN+rVV10 in a supercell, on paths from nudged elastic bands in the learned potential PET-MAD", "program": "The DFT code, with UPET 0.3.1 and ASE 3.30 for the paths", "known_error": "For insulators' own interstitials we have compared only four barriers with measurements, and plain r²SCAN was 0.2 to 0.4 eV too low for F in three fluorites, and 0.06 for Ag in AgBr."}, "notes": ["The barrier is the least energy, above the lowest form of one isolated interstitial, at which the hops that were found join into an endless path. The energy to make the interstitial, its binding to other defects, and zero-point motion are left out.", "The supercell has 64 atoms and repeats every 11.7 Å, with the crystal's lattice held. The interstitial is made by adding Ag⁺, against a uniform background charge, so no polaron goes with it.", "The potential's own figures, the hops' lengths and the size corrections come from structures that the learned potential PET-MAD relaxed and DFT didn't. The potential was trained on r²SCAN, and has no notion of charge.", "Each energy has its own size correction, for the strain between the defect and its periodic copies, which the potential finds in a cell of 256 atoms.", "The search follows a limited number of forms and hops, and can miss a lower path.", "Fixed settings of the search for hops, unless a run says otherwise: BFGS relaxes the defect's forms to 0.015 eV/Å or for 150 steps, whichever comes first. Each hop is first relaxed halfway along, in up to 5 of the roomiest ways past the atoms in between. Only hops that may bear on a barrier, and a few more, get a band, by one of those ways. Another way gets one only if its middle lies below that band's top, so a lower way can be missed. A band starts with 5 to 9 images between its ends, and has springs of 1 eV/Å² and the improved tangent. FIRE moves it to 0.3 eV/Å or for 25 steps, and then, with its top image climbing and looser limits for the others, to 0.04 eV/Å or for 80 steps. A band that passes a resting place is split there. A top image that hasn't settled is then moved on its own, by BFGS. A hop is given up if its ends relax to other places, if over 0.12 eV/Å is left on its top image, or if an atom jumps over 2.2 Å between images. In a larger cell BFGS relaxes each form and saddle to 0.01 eV/Å or for 110 steps, with a saddle kept from moving along its unstable mode, or along its band if none is found. It counts as lost there if its fastest atom's distance to one of its 4 nearest neighbours changes by over 0.3 Å. Any band still running 120 minutes into the search is stopped, and so is any relaxation at 180 minutes.", "Fixed settings of the denser bands in PET-MAD: up to 12 hops that still have no saddle, and may decide the easiest path or the barrier that was asked for, get such bands from two starts, and keep the lower. Those have 7 to 35 images between their ends, whatever number the run has set, and springs of 5 eV/Å². FIRE moves them whole for up to 250 steps, and only then do their top images climb, by BFGS. They are given up 220 minutes into the search, and in this potential the search's other two limits on time are 180 minutes longer than usual.", "Fixed settings of DFT's correction of a hop: it takes up to 10 quasi-Newton steps, which start from the potential's force constants and move no atom over 0.2 Å. They end once the next is predicted to change the energy by under 0.02 eV, or 0.06 after the last that is allowed, and that change is added. A saddle whose first forces reach 0.15 eV/Å (rms) is also tested by a step off it, if any step is left.", "The values leave out spin–orbit coupling.", "The remaining notes are on the crystal's structure and ground state.", "r²SCAN+rVV10 puts Cu's and Ag's filled d levels too high, so such a compound's gap is typically 0.6 to 1.1 eV too narrow, and can close."], "structure": {"cell": {"a": 4.123, "c": 12.369}, "sites": [["Ag", "1a", 0, 0, 0], ["Al", "1d", 0, 0, 0.5], ["Al", "2f", 0.5, 0.5, 0.2775], ["As", "2g", 0, 0.5, 0.3886], ["Te", "2g", 0, 0.5, 0.8522]], "relaxed_in": "r²SCAN+rVV10", "starting_structure": "a calculated one, made by putting other elements into a structure from the Materials Project or the Crystallography Open Database and relaxing it with the learned potential PET-OMat"}, "values": {"barrier_eV": 0.08, "path_crosses_the_crystal": "along a, or along a like direction in a separate row", "hops_calculated_in_DFT": [{"between": "form A and form B", "atoms_move_by_Å": [1.6, 0.92], "saddle_above_the_lowest_form_eV": 0.08}], "energy_above_the_lowest_form_eV": {"form A": 0.0, "form B": 0.01, "form C": 0.07}, "neighbours_of_the_ion_that_moves_farthest": {"at_the_limiting_saddle": "3 Te at 2.66 to 2.78 Å and 2 Ag at 2.75 to 3.19 Å", "nearest_other_atom_there": "Te at 3.33 Å", "nearest_Te_there_had_they_not_moved": "2.51 to 2.67 Å", "nearest_Te_when_it_is_on_its_lattice_site": "4 at 2.76 Å"}, "size_correction_in_the_barrier_eV": 0.01, "by_the_learned_potential_alone": {"barrier_eV": 0.06, "energies_along_the_limiting_hop_without_size_correction_eV": [0.0, 0.01, 0.03, 0.04, 0.04, 0.03, 0.02], "limiting_hop_bows_by_Å": 0.0}}, "ground_state": {"method": "r²SCAN+rVV10", "program": "dft", "energy_above_hull_meV_per_atom": 32, "magnetic_order": "none"}, "notes_on_the_results": {"notes": ["As the potential relaxes it, without DFT, the interstitial can rest in several forms. Form A is at (0.00, 0.50, 0.12), with 2 Al at 2.93 Å, 5 Te at 2.99 to 3.26 Å and 2 Ag at 2.71 Å. Form B, which is 0.05 eV higher, is a pair of Ag atoms 2.80 Å apart, in place of one on a site of Ag. Form C, which is 0.06 eV higher, is at (0.50, 0.50, 0.00), with 4 Te at 2.87 Å, 2 Al at 3.54 Å and 4 Ag at 2.87 Å. Form D, which is 0.29 eV higher, is at (0.00, 0.00, 0.24), with 2 Te at 2.73 Å, 2 As at 2.75 Å, 5 Al at 2.98 to 3.19 Å and 1 Ag at 2.85 Å.", "For 1 of the other forms, DFT's energy is that of a structure which the potential relaxed and DFT didn't, since DFT's forces on it were already small.", "On the potential's interstitial and saddle, r²SCAN+rVV10 found forces of 0.05 eV/Å (rms). Relaxing them in r²SCAN+rVV10 moved atoms by up to 0.11 Å. That took 1 step for the interstitial and 1 step for the saddle.", "Of 8 candidate hops, the potential has a finished band for 4. The search dropped 3 of the 8 beforehand, for lying over about 5 eV halfway or for sliding to another resting place. With no correction for the cell's size, it has the limiting hop's top at 0.04 eV. The lowest hops that this calculation left to the potential are one from form A to form A, in which 2 atoms move together, by 2.52 and 2.51 Å, with its top at 0.11 eV; one from form B to form C, in which 2 atoms move together, by 2.29 and 1.60 Å, at 0.30 eV; one from form A to form C, of 2.50 Å, at 0.33 eV. Those with no finished band include one from form A to form D, of 2.58 Å, whose roughly relaxed middle lies at 0.40 eV.", "By the potential alone, on structures that it relaxed and with its size corrections, joining hops into one network in the ab plane takes 0.06 eV more than its own easiest path.", "Joining hops into one network in all three directions takes 1.24 eV, by a calculation that rests partly on structures which only the potential relaxed.", "In the supercell the potential has 0.04 eV for the saddle that limits its own easiest path, and on the same structures, with no atom moved, a second potential, PET-OMat, has 0.04 eV."]}, "run_times": {"this_property": ["The learned potential PET-MAD, relaxations and nudged elastic bands for an interstitial's hops, then single points of the smaller cell in PET-OMat (65 atoms, at least 4 paths, minima and saddles relaxed again with 257 atoms): 2.1 min on 16 vCPUs (AMD EPYC).", "The learned potential PET-MAD, finite-difference Hessian to precondition DFT's steps, 4 runs (65 atoms): 56 to 59 s each on 4 vCPUs (AMD EPYC), summing to 3.9 min.", "r²SCAN+rVV10 single point, 7 runs (65 atoms, 1 k-point, charged cell): 33 to 47 s each on 4 vCPUs (AMD EPYC), summing to 4.6 min.", "Together these used 68 vCPU-minutes."]}}